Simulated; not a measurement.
{"formula": "K3SbI6", "space_group": "P2_1/c", "property": "relaxed structure and formation energy", "method": {"name": "r²SCAN+rVV10", "program": "our DFT code"}, "notes": ["The values with spin–orbit coupling rest on a further run, with no atom moved. All the others leave it out. In our tests on six compounds, our DFT code and VASP differed by 0.01 eV per atom on average in the coupling's effect on the formation energy.", "The hull is built from a list of measured and predicted phases of these elements, in the same method. Most of those were relaxed by a learned potential and then loosely by DFT, which in a few left the potential's cell as it was.", "A label such as K1 counts that element's sites, in the structure's order.", "The formation energy is relative to bcc K, rhombohedral Sb and solid I₂.", "The gap of a halide in r²SCAN+rVV10 is typically 25 to 35% too narrow, by our tests.", "With spin–orbit coupling a gap in r²SCAN+rVV10 is usually too narrow, so it needn't be nearer the real one than the gap without."], "caution": "Some of these results are doubtful; see the notes after them.", "values": {"formation_energy_eV_per_atom": -1.152, "energy_above_hull_meV_per_atom": 21, "cohesive_energy_eV_per_atom": 2.58, "band_gap_eV": 2.74, "gap_is_direct": false, "least_direct_gap_eV": 2.85, "density_g_per_cm3": 3.93, "volume_Å3_per_atom": 42.3, "magnetic_order": "none", "formation_energy_with_spin_orbit_eV_per_atom": -1.137, "band_gap_with_spin_orbit_eV": 2.46, "least_direct_gap_with_spin_orbit_eV": 2.57, "dimensions_of_bonding": 3, "is_polar": false, "nearest_neighbours_Å": {"Sb–I": 3.03, "K–I": 3.41}, "neighbours": {"K1": "6 I (2 at 3.41, 2 at 3.42 and 2 at 3.43 Å) [KI₆ octahedron, angles 86 to 94°]", "K2": "8 I (6 at 3.47 to 3.67 and 2 at 4.13 to 4.22 Å) [1 more I at 4.97 Å]", "Sb": "6 I at 3.03 Å [SbI₆ octahedron]", "I1": "1 Sb at 3.03 Å and 4 K (3 at 3.42 to 3.66 and 1 at 4.13 Å)", "I2": "1 Sb at 3.03 Å and 4 K (3 at 3.43 to 3.67 and 1 at 4.22 Å)", "I3": "1 Sb at 3.03 Å and 3 K (1 at 3.41, 1 at 3.47 and 1 at 3.49 Å)"}, "lowest_mixture_of_other_formulas": [{"formula": "K3Sb2I9", "space_group": "P2_1/c", "share_of_atoms": 0.7, "formation_energy_eV_per_atom": -0.95, "structure_is_by_analogy": true}, {"formula": "KI", "space_group": "Fm-3m", "share_of_atoms": 0.3, "formation_energy_eV_per_atom": -1.693, "structure_is_from": "the Materials Project"}], "energy_above_that_mixture_meV_per_atom": 21}, "structure": {"cell": {"a": 7.946, "b": 8.981, "c": 14.108, "beta": 122.83}, "sites": [["K", "2a", 0, 0, 0], ["K", "4e", 0.2005, 0.1089, 0.7501], ["Sb", "2d", 0.5, 0, 0.5], ["I", "4e", 0.1202, 0.1642, 0.4375], ["I", "4e", 0.2829, 0.7032, 0.4301], ["I", "4e", 0.4132, 0.0479, 0.265]], "relaxed_in": "r²SCAN+rVV10", "before_relaxation": {"source": "a calculated one from the Alexandria database", "space_group": "P2_1/c", "cell": {"a": 8.398, "b": 9.097, "c": 14.584, "beta": 123.46}, "sites": [["K", "2a", 0, 0, 0], ["K", "4e", 0.2051, 0.0895, 0.7414], ["Sb", "2d", 0.5, 0, 0.5], ["I", "4e", 0.1464, 0.1745, 0.4417], ["I", "4e", 0.2612, 0.7175, 0.4225], ["I", "4e", 0.4085, 0.0566, 0.2689]]}}, "notes_on_the_results": {"notes": ["DFT reaches this structure both by itself and after a learned potential has taken the relaxation's first steps. No distortion of lower symmetry was looked for, except any that an order of spins or orbitals brings, so the crystal may be unstable against one.", "Learned potentials relaxed some other structures of this formula and put them higher, and DFT didn't calculate them, so one may still be lower.", "No moments survive from a start with parallel spins.", "The band gap is indirect, from the zone-boundary point k = (0, 0.5, 0.5) to the zone-boundary point k = (0.5, 0, 0). The least direct gap lies at a point near k = (0.33, 0, −0.67). Here k is in the reciprocal axes of the conventional cell.", "Its band edges weren't searched for again with spin–orbit coupling, so its gap with that may be too wide."], "on_the_method": {"known_error": "On compounds with a large volume per atom in our tests, it missed measured formation enthalpies by 0.06 eV per atom and volumes by 1.7% on average. Its competing phases and elements may have used any of our builds. Put on one zero, their energies agreed within 0.13 meV per atom in nine of ten, but about one magnetic run in fifty ended in another state."}}, "run_times": {"relaxation_and_ground_state": ["The learned potential PET-MAD, first guess at the structure, which DFT may not use (20 atoms): 13 s on 4 vCPUs (AMD EPYC).", "Our DFT code, r²SCAN+rVV10 single point, 2 runs (20 atoms, 12 k-points, spin-polarised): 15 to 20 s each on 16 vCPUs (Intel Xeon).", "Our DFT code, r²SCAN+rVV10 single point (20 atoms, 8 k-points): 32 s on 4 vCPUs (Intel Xeon).", "Our DFT code, r²SCAN+rVV10 relaxation, 3 runs (20 atoms): from 17 s (8 k-points, 5 steps) to 32 s (60 k-points, 2 steps) on 16 vCPUs (Intel Xeon), summing to 69 s.", "Our DFT code, r²SCAN+rVV10 single point with band energies, 3 runs (20 atoms, 12 k-points): from 15 s (bands at 10 k-points) to 55 s (bands at 57 k-points) on 16 vCPUs (Intel Xeon), summing to 1.7 min.", "Our DFT code, r²SCAN+rVV10+SOC single point with band energies (20 atoms, 8 k-points, bands at 13 k-points): 36 s on 16 vCPUs (Intel Xeon).", "Together these used 67 vCPU-minutes."]}}